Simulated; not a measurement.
{"formula": "InAlO3", "space_group": "P6_3/mmc", "property": "surface energy and band edges", "of": {"face": "(1 0 -1 1)", "termination": "half a plane of In, with 2 O at 0.70 Å beneath it as cut"}, "method": {"name": "r²SCAN on a slab, with HSE06 for the band edges that are marked so", "program": "dft", "known_error": "In our tests on ten faces, ionisation energies were on average 0.4 eV off in HSE06 and 0.8 in r²SCAN, and up to 1.1 and 1.7 too low (MgO), and seven faces' affinities 0.3 and 0.4 eV off on average, and up to 0.9 and 1.2; the surface energy is untested."}, "notes": ["The band edges are the crystal's own, and leave out the face's states in the gap.", "The cut leaves half of one plane on each side, and a face that ends in a whole plane can have very different values.", "The cut breaks 12.6 In–O (2.17 Å) and 5.0 Al–O (1.88 Å) bonds per nm², for the two new faces together.", "The slab is bare and stoichiometric. A learned potential (PET-OMat) chose its cut and starting positions, from which r²SCAN relaxed it, with its middle held. A reconstruction may have been missed.", "The remaining notes are on the crystal's structure and ground state.", "The gap in r²SCAN is typically 20 to 30% too narrow, by our tests."], "caution": "Some of these results are doubtful; see the notes after them.", "structure": {"cell": {"a": 3.251, "c": 11.871}, "sites": [["In", "2a", 0, 0, 0], ["Al", "2c", "1/3", "2/3", 0.25], ["O", "2b", 0, 0, 0.25], ["O", "4f", "1/3", "2/3", 0.0917]], "relaxed_in": "r²SCAN", "starting_structure": "a calculated one from the Materials Project", "slab": {"atoms": 120, "thickness_A": 16.4, "surface_cell": {"a": 6.5, "b": 12.31, "gamma": 82.4}}}, "values": {"surface_energy_J_per_m2": 1.54, "ionisation_energy_eV": 5.82, "electron_affinity_eV": 2.78, "ionisation_energy_hse06_eV": 6.47, "electron_affinity_hse06_eV": 2.42, "gap_at_face_eV": 1.58, "filled_surface_states_above_valence_top_eV": 0.46, "empty_surface_states_below_conduction_bottom_eV": 1.0, "tensile_surface_stress_averaged_over_directions_N_per_m": 0.8, "outer_atoms_move_out_from_slab_middle_A": {"In": -0.38}}, "ground_state": {"method": "r²SCAN", "program": "dft", "energy_above_hull_meV_per_atom": 32, "magnetic_order": "none"}, "notes_on_the_results": {"notes": ["The surface stress isn't converged with thickness: a thinner slab gives 1.1 N/m.", "The remaining notes are on the crystal's structure and ground state.", "An estimate puts this formula's other structure higher. It rests on a stored DFT result in the DFT code's r²SCAN+rVV10, shifted by a fit to the scale of the DFT code's r²SCAN. Only the shift depends on a structure that a learned potential relaxed."]}, "run_times": {"this_property": ["The learned potential PET-OMat, first guess at the structure, which DFT may not use (10 atoms): 9 s on 4 vCPUs (Intel Xeon).", "The learned potential PET-OMat, screening and relaxations of candidate slabs, 3 runs (at most 128 atoms): from 1.9 min (1 face) to 3.8 min (13 faces) on 16 vCPUs, summing to 8.1 min.", "r²SCAN relaxation in a fixed cell, 2 runs (10 k-points, cell with vacuum): 39 s (40 atoms, 5 steps) and 55 s (50 atoms, 6 steps) on 4 vCPUs (Intel Xeon 6975P-C).", "r²SCAN relaxation in a fixed cell, 4 runs (cell with vacuum): from 24 s (60 atoms, 10 k-points, 6 steps) to 2.5 min (120 atoms, 6 k-points, 6 steps) on 16 vCPUs, summing to 4.1 min.", "r²SCAN single point, 7 runs: from 6 s (10 atoms, 126 k-points) to 1.9 min (50 atoms, 14 k-points, cell with vacuum) on 4 vCPUs, summing to 4.5 min.", "r²SCAN single point, 5 runs (cell with vacuum): from 13 s (80 atoms, 2 k-points) to 50 s (120 atoms, 8 k-points) on 16 vCPUs (AMD EPYC), summing to 2.3 min.", "r²SCAN single point with band energies, 3 runs (cell with vacuum): from 39 s (60 atoms, 14 k-points, bands at 23 k-points) to 1.7 min (120 atoms, 8 k-points, bands at 17 k-points) on 16 vCPUs (AMD EPYC), summing to 3.1 min.", "r²SCAN single point with band energies, 2 runs (10 atoms, bands at 1 k-point): 5 s (72 k-points) and 5 s (98 k-points) on 4 vCPUs (AMD EPYC).", "HSE06 single point with band energies (10 atoms, 72 k-points, bands at 1 k-point): 17 s on 16 vCPUs (Intel Xeon).", "HSE06 single point, 3 runs (cell with vacuum): from 4.7 min (50 atoms, 4 k-points) to 21 min (80 atoms, 2 k-points) on 16 vCPUs (AMD EPYC), summing to 32 min.", "Together these used 14 vCPU-hours.", "These runs were for 3 cuts of its faces together."]}}